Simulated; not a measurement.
{"formula": "Ba2FeScAsO3", "space_group": "P4/nmm", "property": "effective masses", "method": {"name": "r²SCAN without spin–orbit coupling or phonons, as the bare bands' conductivity masses, averaged over each edge's carriers at 300 K", "program": "The DFT code and BoltzTraP2 26.3.1", "known_error": "We have no test on magnets, whose masses depend strongly on the functional."}, "notes": ["A carrier's mass is the harmonic mean over directions.", "The distance to the next band is the least at one k-point, among the states within 0.1 eV of the edge.", "The masses are averaged over magnetic domains.", "The moments are held in their order, which a real crystal may have lost at 300 K. Another order, even of nearly the same energy, can halve or double a heavy mass.", "Values are capped at 50 mₑ. A heavier mass is only rough, and the interpolation's noise can make it far too light.", "The remaining notes are on the crystal's structure and ground state.", "In square sheets of Fe in tetrahedra, r²SCAN gives moments that are too large, and often a gap. Real crystals with such sheets are mostly metals, with smaller moments or, as in FeSe and LiFeAs, no magnetic order.", "r²SCAN can choose the wrong magnetic order, or give one to a crystal that really has none."], "caution": "Some of these results are doubtful; see the notes after them.", "structure": {"origin_choice": 2, "cell": {"a": 4.147, "c": 16.851}, "sites": [["Ba", "2c", 0.25, 0.25, 0.1878], ["Ba", "2c", 0.25, 0.25, 0.4144], ["Fe", "2a", 0.75, 0.25, 0], ["Sc", "2c", 0.25, 0.25, 0.6889], ["As", "2c", 0.25, 0.25, 0.9198], ["O", "2c", 0.25, 0.25, 0.5718], ["O", "4f", 0.75, 0.25, 0.2914]], "relaxed_in": "r²SCAN", "starting_structure": "a calculated one from the Materials Project"}, "values": {"electron_mass_mₑ": 1.3, "electron_masses_by_direction_mₑ": {"in the ab plane": 0.84, "along c": "over 50"}, "electron_density_of_states_mass_mₑ": 1.5, "effective_density_of_conduction_states_at_300_K_per_cm3": 4.7e+19, "distance_to_the_next_conduction_band_of_its_spin_eV": 0.03, "hole_mass_mₑ": 1.6, "hole_masses_by_direction_mₑ": {"in the ab plane": 1.0, "along c": "over 50"}, "hole_density_of_states_mass_mₑ": 1.9, "effective_density_of_valence_states_at_300_K_per_cm3": 6.7e+19, "distance_to_the_next_valence_band_of_its_spin_eV": 0.36}, "ground_state": {"method": "r²SCAN", "program": "dft", "energy_above_hull_meV_per_atom": 0, "magnetic_order": "antiferromagnetic"}, "notes_on_the_results": {"notes": ["Electrons: 0.84 mₑ in the ab plane and 270 along c, with a harmonic mean of 1.26. Their density-of-states mass, with all bands and valleys, is 1.52 mₑ. At the edge's own wavevector, the next band of its spin lies 0.11 eV higher. Among the states within 0.1 eV of the edge, that vertical distance falls to about 0.03 eV.", "Holes: 1.04 mₑ in the ab plane and 25000 along c, with a harmonic mean of 1.56. Their density-of-states mass, with all bands and valleys, is 1.93 mₑ. At the edge's own wavevector, the next band of its spin lies 0.52 eV lower. Among the states within 0.1 eV of the edge, that vertical distance falls to about 0.36 eV.", "HSE06 puts a band edge in another valley, so the masses may differ from these.", "The gap of these bands, 0.59 eV, is well under HSE06's, 1.40, but HSE06 can overstate the gaps of such compounds, so either may be the nearer.", "The real crystal may be a metal, without these band edges.", "The magnetic cell is twice as large as the crystal's primitive cell. That folds the bands, so the next band can be the same one, brought from another wavevector.", "The remaining notes are on the crystal's structure and ground state.", "In its magnetic order, a distortion strains the crystal by up to 0.5%, which is averaged out in the structure that is given."]}, "run_times": {"this_property": ["r²SCAN single point with band energies, 7 runs (32 atoms, 80 k-points, spin-polarised): from 29 s (bands at 1 k-point) to 4.4 min (bands at 320 k-points) on 16 vCPUs (AMD EPYC), summing to 16 min.", "BoltzTraP2, band interpolation and Boltzmann transport (32 atoms, 10 bands, 404 irreducible k-points): 10 s on 4 vCPUs (AMD EPYC).", "Together these used 4.3 vCPU-hours."]}}